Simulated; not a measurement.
{"formula": "Ti4Ni3Pt2", "space_group": "C2/m", "property": "relaxed structure and formation energy", "method": {"name": "r²SCAN", "program": "dft", "known_error": "On alloys and other crystals with few anions or none in our tests, it missed measured formation enthalpies by 0.05 eV per atom and volumes by 1.5% on average. Its competing phases and elements may have used any of our builds. Put on one zero, their energies agreed within 0.13 meV per atom in nine of ten, but about one magnetic run in fifty ended in another state."}, "notes": ["A learned potential took the relaxation's first steps, and DFT finished it. No distortion of lower symmetry was looked for, except any that an order of spins or orbitals brings, so the crystal may be unstable against one.", "The values with spin–orbit coupling rest on a further run, with no atom moved and the spins started along c. All the others leave it out.", "The hull is built from a list of measured and predicted phases of these elements, in the same method. Most of those were relaxed by a learned potential and then loosely by DFT, which in a few left the potential's cell as it was.", "In our tests the cohesive energies of 22 transition metals missed by 0.4 eV per atom on average, and a compound carries its elements' errors in proportion.", "The states at the Fermi level are averaged over about 0.1 eV.", "A label such as Ti1 counts that element's sites, in the structure's order.", "The formation energy is relative to ω-Ti (lower in r²SCAN than its usual form), ferromagnetic fcc Ni and fcc Pt.", "Our list of phases has no other structure of this formula, so none was compared.", "r²SCAN can give a metal moments that are too large, or that the real one lacks, and can choose the wrong order."], "structure": {"cell": {"a": 8.407, "b": 3.805, "c": 8.186, "beta": 107.6}, "sites": [["Ti", "4i", 0.0266, 0, 0.3442], ["Ti", "4i", 0.3382, 0, 0.1087], ["Ni", "2a", 0, 0, 0], ["Ni", "4i", 0.342, 0, 0.4469], ["Pt", "4i", 0.3221, 0, 0.7744]], "relaxed_in": "r²SCAN", "before_relaxation": {"source": "a calculated one from the Alexandria database", "space_group": "C2/m", "cell": {"a": 8.438, "b": 3.858, "c": 8.212, "beta": 107.6}, "sites": [["Ti", "4i", 0.0257, 0, 0.343], ["Ti", "4i", 0.3373, 0, 0.1097], ["Ni", "2a", 0, 0, 0], ["Ni", "4i", 0.3423, 0, 0.4475], ["Pt", "4i", 0.3228, 0, 0.7763]]}}, "values": {"formation_energy_eV_per_atom": -0.608, "energy_above_hull_meV_per_atom": 95, "cohesive_energy_eV_per_atom": 5.5, "band_gap_eV": 0.0, "states_at_fermi_level_per_eV_per_atom": 0.91, "unenhanced_sommerfeld_coefficient_mJ_per_K2_per_mol_of_atoms": 2.13, "density_g_per_cm3": 10.08, "volume_Å3_per_atom": 13.87, "magnetic_order": "antiferromagnetic", "kind_of_order_is_decided_in_this_method": true, "net_moment_μB_per_formula_unit": 0.0, "formation_energy_with_spin_orbit_eV_per_atom": -0.608, "band_gap_with_spin_orbit_eV": 0.0, "states_at_fermi_level_with_spin_orbit_per_eV_per_atom": 0.9, "dimensions_of_bonding": 3, "is_polar": false, "nearest_neighbours_Å": {"Ti–Ni": 2.53, "Ti–Pt": 2.63}, "neighbours": {"Ti1": "6 Ni at 2.53 to 2.76 Å, 3 Pt (2 at 2.63 and 1 at 2.80 Å) and 3 Ti (1 at 2.72 and 2 at 2.83 Å) [cuboctahedron]", "Ti2": "4 Ni (2 at 2.64, 1 at 2.71 and 1 at 2.76 Å), 4 Pt (2 at 2.67, 1 at 2.70 and 1 at 2.72 Å) and 4 Ti (2 at 2.72 and 2 at 2.83 Å) [cuboctahedron]", "Ni1": "8 Ti (4 at 2.64, 2 at 2.71 and 2 at 2.76 Å) and 4 Pt at 2.76 Å [cuboctahedron]", "Ni2": "6 Ti at 2.53 to 2.76 Å, 3 Ni (1 at 2.53 and 2 at 2.75 Å) and 3 Pt (2 at 2.70 and 1 at 2.74 Å) [cuboctahedron]", "Pt": "7 Ti at 2.63 to 2.80 Å and 5 Ni (2 at 2.70, 1 at 2.74 and 2 at 2.76 Å) [cuboctahedron]"}, "shortest_distances_of_other_pairs_Å": {"Pt–Pt": 3.8}, "lowest_mixture_of_other_formulas": [{"formula": "TiNi3", "space_group": "P6_3/mmc", "share_of_atoms": 0.444, "formation_energy_eV_per_atom": -0.465, "structure_is_from": "the Materials Project"}, {"formula": "Ti5Pt3", "space_group": "P-4m2", "share_of_atoms": 0.444, "formation_energy_eV_per_atom": -0.866, "structure_is_by_analogy": true}, {"formula": "TiPt", "space_group": "P2_1/m", "share_of_atoms": 0.111, "formation_energy_eV_per_atom": -1.005, "structure_is_by_analogy": true}], "energy_above_that_mixture_meV_per_atom": 95}, "run_times": {"relaxation_and_ground_state": ["The learned potential PET-OMat, first guess at the structure, which DFT may not use (9 atoms): 9 s on 4 vCPUs (Intel Xeon).", "r²SCAN single point, 2 runs (9 atoms): 14 s (72 k-points, spin-polarised) and 14 s (384 k-points, light settings) on 4 vCPUs (AMD EPYC).", "r²SCAN single point, 26 runs (spin-polarised): from 11 s (9 atoms, 384 k-points, light settings) to 45 s (18 atoms, 392 k-points) on 16 vCPUs, summing to 11 min.", "r²SCAN relaxation, 2 runs (spin-polarised, 6 steps): 24 s (9 atoms, 300 k-points) and 88 s (18 atoms, 392 k-points) on 16 vCPUs (AMD EPYC).", "r²SCAN single point, 3 runs (18 atoms, 192 k-points, spin-polarised, light settings): 74 s to 14 min each on 16 vCPUs (AMD EPYC), summing to 20 min.", "r²SCAN single point with band energies (18 atoms, 392 k-points, bands at 282 k-points, spin-polarised): 61 s on 16 vCPUs (AMD EPYC).", "r²SCAN single point with density of states (18 atoms, 96 k-points, 768-point k-mesh for the density of states, spin-polarised): 44 s on 16 vCPUs (AMD EPYC).", "r²SCAN+SOC single point with density of states (18 atoms, 96 k-points, 768-point k-mesh for the density of states): 2.7 min on 16 vCPUs (AMD EPYC).", "Together these used 10 vCPU-hours."]}}